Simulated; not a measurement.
{"formula": "Co(HSeO3)2·2H2O", "space_group": "P2_1/c", "property": "electronic permittivity and Born charges", "method": {"name": "HSE06 perturbation theory, with the ions held, on the structure from r²SCAN+U+rVV10 (U = 2.3 eV on Co), in its magnetic order", "program": "dft", "known_error": "In our tests of HSE06 on 15 magnetic insulators, beside four in which it gave no value or didn't finish, the electronic permittivity was typically 6% from the measured one, and no crystal's mean error was much over 10%, except in two compounds of Eu, whose values were 20 and 51% too high, but no tested crystal was molecular or hydrogen-bonded or was made of layers or chains."}, "notes": ["The indices and the reflectance, at normal incidence, hold well below the gap and above the vibrations, and the polarisability is by Clausius and Mossotti's relation. A single permittivity is a mean over directions, and the single index and the reflectance follow from the mean electronic permittivity. The principal indices are listed lowest first, and the birefringence is their spread.", "Tensors have x along a and y in the plane of a and b, and a Born tensor is that of the atom at its site's listed position, with a row for each direction of the field. An element's sites are numbered in the structure's order.", "The structure's stability wasn't tested in HSE06.", "The remaining notes are on the crystal's structure and ground state.", "In our tests on oxides, the gap in r²SCAN with a U missed measured ones by 0.5 eV on average, and was about as often too wide as too narrow.", "r²SCAN+U+rVV10 can choose the wrong magnetic order, or give one to a crystal that really has none."], "caution": "Some of these results are doubtful; see the notes after them.", "structure": {"cell": {"a": 7.067, "b": 6.795, "c": 8.318, "beta": 120.32}, "sites": [["Co", "2a", 0, 0, 0], ["H", "4e", 0.1178, 0.2149, 0.3746], ["H", "4e", 0.2089, 0.161, 0.5853], ["H", "4e", 0.5051, 0.0287, 0.2371], ["Se", "4e", 0.333, 0.7355, 0.39], ["O", "4e", 0.0795, 0.6794, 0.3447], ["O", "4e", 0.2008, 0.2324, 0.0034], ["O", "4e", 0.2896, 0.5669, 0.7545], ["O", "4e", 0.3451, 0.5452, 0.2441]], "relaxed_in": "r²SCAN+U+rVV10 (U = 2.3 eV on Co)", "starting_structure": "a calculated one from the Materials Project"}, "values": {"electronic_permittivity": 2.9, "refractive_index": 1.7, "principal_refractive_indices": [1.643, 1.714, 1.748], "birefringence": 0.105, "reflectance_below_the_gap": 0.068, "electronic_polarisability_Å3_per_formula_unit": 15.9, "electronic_permittivity_tensor": [[3.03, 0, -0.1], [0, 2.94, 0], [-0.1, 0, 2.73]], "born_charges_e": [{"site": "Co", "mean": 2.29, "tensor": [[2.32, -0.53, -0.44], [-0.43, 2.28, -0.27], [-0.07, 0.18, 2.25]]}, {"site": "H1", "mean": 0.66, "tensor": [[0.42, 0.06, 0.42], [-0.02, 0.34, 0.19], [0.19, 0.19, 1.22]]}, {"site": "H2", "mean": 0.6, "tensor": [[0.42, -0.05, -0.04], [-0.06, 0.75, -0.42], [0.01, -0.3, 0.62]]}, {"site": "H3", "mean": 0.75, "tensor": [[1.32, 0.29, 0.02], [0.74, 0.56, 0.08], [-0.19, 0.04, 0.38]]}, {"site": "Se", "mean": 2.65, "tensor": [[3.07, 0.01, -0.31], [0.1, 2.99, -0.1], [-0.42, -0.2, 1.9]]}, {"site": "O1", "mean": -1.51, "tensor": [[-2.27, -0.61, -0.31], [-0.56, -1.03, 0.09], [0.27, 0.29, -1.22]]}, {"site": "O2", "mean": -1.22, "tensor": [[-1.22, -0.15, -0.27], [-0.2, -1.12, -0.1], [-0.13, -0.03, -1.32]]}, {"site": "O3", "mean": -1.6, "tensor": [[-1.36, 0.37, 0.19], [0.31, -1.92, -1.07], [-0.01, -0.39, -1.53]]}, {"site": "O4", "mean": -1.47, "tensor": [[-1.54, 0.65, 0.52], [0.74, -1.71, -0.63], [0.31, -0.21, -1.17]]}]}, "ground_state": {"method": "r²SCAN+U+rVV10", "program": "dft", "energy_above_hull_meV_per_atom": 0, "magnetic_order": "ferromagnetic", "kind_of_order_is_decided_in_this_method": false}, "notes_on_the_results": {"notes": ["Those differ slightly, which adds to the error of any difference between the runs, and can by itself fail a check.", "The field's k-mesh was a little too coarse. So HSE06's response is corrected by half of the change that PBEsol+U shows from that mesh to a converged one, since HSE06's electronic permittivity changed by about that share in our tests. Uncorrected, the mean electronic permittivity is 2.88.", "Light that passes straight through the layers has indices of 1.697 and 1.714, which differ by 0.018.", "The remaining notes are on the crystal's structure and ground state.", "The magnetic order is undecided, since the lowest states are too close to rank with confidence.", "The gap depends on the order: in r²SCAN+U+rVV10 and on the same k-points, another state, with opposed spins and no net moment, has a gap that is 0.17 eV wider."]}, "run_times": {"this_property": ["HSE06 single point (34 atoms, 8 k-points, spin-polarised): 49 s on 16 vCPUs (Intel Xeon).", "HSE06 DFPT permittivity and Born charges with their ground state (34 atoms, 8 k-points, spin-polarised): 33 min on 16 vCPUs (Intel Xeon).", "PBEsol+U single point, 2 runs (34 atoms, 30 k-points, spin-polarised): 19 to 27 s each on 4 vCPUs (AMD EPYC).", "PBEsol+U single point (34 atoms, 120 k-points, spin-polarised): 22 s on 16 vCPUs (Intel Xeon).", "PBEsol+U search for the lowest filling of the orbitals (34 atoms, 8 k-points, spin-polarised, light settings): 59 s on 4 vCPUs (AMD EPYC).", "PBEsol+U single point with band energies, 2 runs (34 atoms, 120 k-points, spin-polarised): 22 s (bands at 5 k-points) and 45 s (bands at 85 k-points) on 16 vCPUs (Intel Xeon).", "PBEsol+U DFPT permittivity and Born charges with their ground state (34 atoms, 8 k-points, spin-polarised): 94 s on 16 vCPUs (Intel Xeon).", "PBEsol+U DFPT permittivity and Born charges with their ground state (34 atoms, 30 k-points, further k-points of its own for the field's response, spin-polarised): 2.7 min on 16 vCPUs (Intel Xeon).", "Together these used 11 vCPU-hours."]}}